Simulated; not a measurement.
{"formula": "RuI2Cl", "space_group": "Amm2", "property": "band gap", "method": {"name": "HSE06, without phonons or spin–orbit coupling, but for the values that name the coupling", "program": "dft", "known_error": "In our tests on 13 compounds of Ru, Rh or Os without moments, to which it gave under 2.3 eV, HSE06's gap was always wider than the measured one, by 0.35 eV on average."}, "notes": ["The change that spin–orbit coupling makes to the gap is from HSE06 made self-consistent with it.", "Coordinates of k are in the reciprocal axes of the conventional cell."], "caution": "The crystal's structure or ground state is in some doubt; see the notes after the results.", "structure": {"cell": {"a": 6.002, "b": 11.639, "c": 6.878}, "sites": [["Ru", "4c", 0.2788, 0, 0], ["I", "2a", 0, 0, 0.3117], ["I", "2b", 0.5, 0, 0.6669], ["I", "4d", 0, 0.1583, 0.8526], ["Cl", "4e", 0.5, 0.1463, 0.1429]], "relaxed_in": "r²SCAN+rVV10", "starting_structure": "a calculated one from the Open Quantum Materials Database"}, "values": {"band_gap_eV": 0.83, "gap_type": "direct", "valence_top_at": "zone-boundary point k = (0.5, 0, 0)", "conduction_bottom_at": "zone-boundary point k = (0.5, 0, 0)", "least_direct_gap_eV": 0.83, "band_gap_with_spin_orbit_eV": 0.76, "least_direct_gap_with_spin_orbit_eV": 0.76}, "ground_state": {"method": "r²SCAN+rVV10", "program": "dft", "energy_above_hull_meV_per_atom": 17, "band_gap_eV": 0.0, "band_gap_with_spin_orbit_eV": 0.0, "magnetic_order": "none"}, "notes_on_the_results": {"notes": ["The structure was relaxed as a metal's, since r²SCAN+rVV10 leaves it no gap.", "The remaining notes are on the crystal's structure and ground state.", "The ground state's bands, in r²SCAN+rVV10, touch or overlap only slightly, and that functional can close a real gap.", "Spin–orbit coupling takes the ground state's density of states at the Fermi level from 0.11 to 0.06 per eV per atom."]}, "run_times": {"this_property": ["HSE06 single point with band energies, 6 runs (8 atoms): from 14 s (36 k-points, bands at 5 k-points) to 25 s (64 k-points, bands at 4 k-points) on 16 vCPUs (Intel Xeon), summing to 2.1 min.", "HSE06 single point, 3 runs (8 atoms): from 16 s (64 k-points) to 32 s (48 k-points) on 16 vCPUs (Intel Xeon), summing to 65 s.", "HSE06+SOC single point with band energies, 2 runs (8 atoms, 48 k-points): 2.6 min (bands at 1 k-point) and 3.6 min (bands at 4 k-points) on 32 vCPUs (Intel Xeon).", "Together these used 4.1 vCPU-hours."]}}